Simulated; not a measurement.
{"material": "amorphous Si₄₀Hf₃₁Zr₂₉ oxide", "family": "amorphous high-κ oxides", "design": {"base": "Hf", "second": "Zr", "second_percent": 29, "third": "Si", "third_percent": 40, "fourth": null, "fourth_percent": 0, "nitrogen": 0}, "nominal_atomic_percent": {"Hf": 10.33, "O": 66.67, "Si": 13.33, "Zr": 9.67}, "method": "The learned potential PET-MAD-S 1.6 cooled 6 melts of about 99 atoms (starting temperature 4200 to 4500 K) at 93 to 98 K/ps, with its pressure corrected to DFT's, to 45% of their starting temperature, and then to 300 K in a few ps. r²SCAN+rVV10 then relaxed each glass's atoms and volume at 0 K. Springs kept the hot anions from pairing. So fast a quench leaves more disorder than a real glass has, and the composition may really crystallise or unmix. VASP then calculated the cells in r²SCAN+rVV10 at one k-point, without spin. A cell counts as relaxed if no force is over 0.15 eV/Å. A learned potential proposes how the ions follow a strain or a field, and directions in which it slides are pinned. That can leave one cell's modulus a fifth too high. The moduli are Voigt's averages, an upper bound. Neighbours are counted within 1.32 times the cation's usual distance to its three nearest anions, and their means are over the cations. The mean bond length averages each kind of bond's median. The formation energy is from the elements' crystals and molecules, whose runs had their own cutoff and k-meshes, with no correction. The electrons' responses are plain r²SCAN's. The spectrum is of independent electrons on a finer mesh, with the empty bands raised by HSE06's shift. Tauc's line is fitted where α is 30,000 to 200,000 per cm, and no gap is given where it ends well below the cells' lowest transitions. The index is at 633 nm, from ε∞ in a finite field, with that spectrum's dispersion.", "check_against_measurements": {"summary": "Against measurements on dense films and bulk glasses of oxides and oxynitrides, this method's mean error, and its root-mean-square error in a change, were: density 1% low and 5% (45 cases); Young's modulus 18% low and 21% (29 cases); index 1% high and 3% (34 cases); dielectric constant κ 3% low and 37% (76 cases); Tauc gap 13% low and 23% (31 cases, and 1 with no value). Over amorphous materials of all sorts, they were 1% high and 2% for 50 bond lengths, and 1% high and 13% for 53 coordination numbers. No formation energy or thermal conductivity was compared.", "properties": {"density": {"bar": "met", "least_change_taken_as_resolved": "12%"}, "Young's modulus": {"bar": "missed, with an error in a change of 21% (23% among films), against a bar of 11% and 64% for predicting no change", "least_change_taken_as_resolved": "26%"}, "refractive index": {"bar": "missed, with an error in a change of 4.1% among films, against a bar of 3.5% and 19% for predicting no change", "least_change_taken_as_resolved": "7%"}, "dielectric constant κ": {"bar": "missed, with an error in a change of 37% (45% among films), against a bar of 15% and 90% for predicting no change", "least_change_taken_as_resolved": "57%"}, "Tauc gap": {"bar": "missed, with an error in a change of 23%, against a bar of 9% and 39% for predicting no change", "least_change_taken_as_resolved": "26%"}, "mean bond length": {"bar": "missed, with an error in a change of 2.7% among films, against a bar of 2% and 22% for predicting no change", "least_change_taken_as_resolved": "4%"}, "mean coordination number": {"bar": "missed, with an error in a change of 13% (15% among films), against a bar of 10% and 69% for predicting no change", "least_change_taken_as_resolved": "17%"}}}, "density_g_per_cm3": {"mean": 5.249, "standard_error": 0.067, "cells": 6}, "youngs_modulus_gpa": {"mean": 97.626, "standard_error": 6.234, "cells": 6}, "refractive_index": {"mean": 1.861, "standard_error": 0.011, "cells": 4}, "static_dielectric_constant": {"mean": 11.443, "standard_error": 0.342, "cells": 4}, "tauc_gap_ev": {"mean": 5.652, "standard_error": 0.028, "cells": 4}, "mean_coordination": {"mean": 5.212, "standard_error": 0.033, "cells": 6}, "mean_bond_length_angstrom": {"mean": 1.955, "standard_error": 0.002, "cells": 6}, "formation_energy_ev_per_atom": {"mean": -3.368, "standard_error": 0.005, "cells": 6}, "reuss_lower_bound_on_youngs_modulus_gpa": 88.756, "neighbours": {"Hf": {"O": {"number": 5.951, "median_distance_angstrom": 2.084}}, "O": {"Hf": {"number": 0.917, "median_distance_angstrom": 2.084}, "Si": {"number": 0.798, "median_distance_angstrom": 1.626}, "Zr": {"number": 0.891, "median_distance_angstrom": 2.117}}, "Si": {"O": {"number": 4.0, "median_distance_angstrom": 1.626}}, "Zr": {"O": {"number": 6.086, "median_distance_angstrom": 2.117}}}, "spectrum": {"note": "Near and below the gap it includes the defect states that so fast a quench leaves.", "photon_energy_ev": [4.7, 5.2, 5.7, 6.2, 6.7, 7.2, 7.7, 8.2, 8.7], "epsilon_2": [0.0, 0.0, 0.034, 0.361, 1.194, 2.291, 3.173, 3.505, 3.68]}, "notes_on_the_results": {"remarks": ["HSE06's highest filled and lowest empty levels at Γ, which may be a defect's, lie 5.43, 5.67, 5.60, 5.39 eV apart in the cells. It puts the six levels on each side of the gap 1.18 eV further apart, on average, than r²SCAN does.", "Tauc's line is fitted to the cells' mean r²SCAN spectrum of independent electrons, raised by that much, where α is 30,000 to 200,000 cm⁻¹. α first reaches 10,000 cm⁻¹ at 5.85 eV and 100,000 cm⁻¹ at 6.45 eV.", "The cells' own indices are 1.845, 1.879, 1.840, 1.881, and those cells' mean density is 5.271 g/cm³."]}, "run_times": ["melt and quench on the learned potential PET-MAD-S 1.6 (with VASP's single points, to correct its pressure), 6 runs (96 to 102 atoms): 5,330 to 8,624 s each on 4 vCPUs (AMD EPYC).", "r²SCAN+rVV10 relaxation in VASP, 6 runs (96 to 102 atoms): 394 to 702 s each on 16 vCPUs (AMD EPYC).", "r²SCAN response to a field in VASP, 4 runs (96 to 99 atoms): 677 to 2,765 s each on 16 vCPUs (AMD EPYC, Intel Xeon).", "r²SCAN+rVV10 force constants in VASP, 4 runs (96 to 99 atoms): 573 to 814 s each on 16 vCPUs (AMD EPYC, Intel Xeon).", "r²SCAN+rVV10 elastic constants in VASP, 6 runs (96 to 102 atoms): 546 to 1,934 s each on 16 vCPUs (AMD EPYC, Intel Xeon).", "HSE06 levels in VASP, 4 runs (96 to 99 atoms): 173 to 276 s each on 16 vCPUs (AMD EPYC, Intel Xeon).", "r²SCAN optical spectrum in VASP, 4 runs (96 to 99 atoms): 380 to 894 s each on 16 vCPUs (AMD EPYC, Intel Xeon)."]}